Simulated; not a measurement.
{"formula": "Ba2InNbO6", "space_group": "Fm-3m", "property": "point defect", "of": {"defect": "Ti on Nb's site"}, "method": {"name": "HSE06 supercell at one k-point, with the atoms held where r²SCAN left them after a search in PBEsol, and corrected for its size", "program": "VASP 6.6.1, with our DFT code for the band gap and the permittivities, and pydefect 0.10.1 for the correction", "known_error": "Only two deep acceptors' levels were checked, which were 0.06 and 0.13 eV deeper than measured; it binds localised holes less deeply than our study in r²SCAN, by up to 2 eV in the widest gaps."}, "notes": ["VASP then ran HSE06 on five of the defect's structures and on the perfect cell, with the atoms held. Those are the states that were stable in r²SCAN or might become so, with any other spin that lay lowest in PBEsol but that neither of the two could hold, and the hybrid hasn't tested any other charge. The valence-band top is the perfect cell's highest level, moved by r²SCAN's step from its k-point to the true top, and the gap of 5.1 eV is HSE06's by our DFT code.", "This Ti has no valence electron left to give once the defect's charge is −1, so at +1 the further holes are on the host's atoms. Only the nearest neighbours are listed, so longer bonds may be left out.", "In such a compound of Nb, HSE06's gap may be too wide as well as too narrow, and the levels' depths err with it.", "The remaining notes are on the crystal's structure and ground state.", "In a wide-gap oxide of Ti, V, Nb, Ta, Mo or W, the gap in r²SCAN is typically 0 to 15% below the measured edge of absorption, by our tests."], "caution": "Some of these results are doubtful; see the notes after them.", "values": {"host_band_gap_eV": 5.12, "stable_charges": [1, -1], "further_charges_may_be_stable": true, "transition_levels": [{"charges": "+1/-1", "above_valence_band_eV": 0.95, "below_conduction_band_eV": 4.17}]}, "structure": {"cell": {"a": 8.307}, "sites": [["Ba", "8c", 0.25, 0.25, 0.25], ["In", "4a", 0, 0, 0], ["Nb", "4b", 0.5, 0.5, 0.5], ["O", "24e", 0.2603, 0, 0]], "relaxed_in": "r²SCAN", "starting_structure": "a calculated one from the Materials Project"}, "ground_state": {"method": "r²SCAN", "program": "our DFT code", "energy_above_hull_meV_per_atom": 0, "magnetic_order": "none"}, "notes_on_the_results": {"notes": ["Charges from +3 to −1 were calculated, in a supercell of 60 atoms whose images lie 10.2 Å apart. There, at one mean-value k-point, away from Γ, VASP relaxed 16 defect structures with PBEsol, and then, with r²SCAN, the best at each charge that the defect held. A relaxation stops, often at its first step in the second functional, once it is predicted to gain under 4 meV more in the first or 8 meV in the second, and that gain is counted. One that runs out of steps may have up to 50 meV left. The size correction (after Kumagai and Oba) uses a static permittivity of 29.", "A charge of +2 isn't counted, since in r²SCAN the last carrier at +2 lies on the host, and is repelled by the defect.", "As the Fermi level rises through the gap, the defect's charge seems to go from +2 to +1, then −1. (+2/+1) isn't settled, and came out 0.13 eV above the valence-band top and 4.99 eV below the conduction-band bottom. (+1/−1) lies 0.95 eV above the valence-band top and 4.17 eV below the conduction-band bottom. It takes more than one electron at once (negative U), and there the charge 0 lies 0.22 eV higher.", "Counting from the valence-band top, the study from r²SCAN's energies, in the same gap, has (+2/+1) at 0.58 eV; (+1/0) at 0.77 eV; (0/−1) at 0.95 eV. That study's energy at a charge of 0 isn't plain r²SCAN's, whose self-interaction tends to spread a carrier. The trapped hole's energy is taken from its orbital, as calculated in the same structure without that carrier. Not all of that study's levels are settled.", "At a charge of −1, it has 6 O at 1.98 Å, where Nb had 6 O at 1.99 Å. At a charge of +1, it has 6 O at 1.84 to 2.06 Å, where Nb had 6 O at 1.99 Å, and lies 0.3 Å off the site, and two O have formed a bond of 1.54 Å. At a charge of +2, with one unpaired electron and 48% of the atoms' spin on one O, it has 6 O at 1.82 to 2.04 Å, where Nb had 6 O at 1.99 Å, and lies 0.3 Å off the site, and two O have formed a bond of 1.50 Å.", "At a charge of +2, HSE06 leaves a force of 2.4 eV/Å, net of any in the perfect cell, on an atom, so that state might gain up to some tenths of an eV by relaxing. With self-interaction taken out, the study in r²SCAN traps a hole 0.95 eV from the valence-band top, at a charge of 0. Methods can differ by half an eV or more on such a carrier, even on one structure.", "Where Ti has a partly filled d or f shell, its levels are less sure, since its structures and spins come from semilocal functionals, and a hybrid too can misplace such a shell. That near the valence-band top, and at so high a charge, (+2/+1) may not lie in the gap at all, given the error of the correction for the cell's size."]}, "run_times": {"this_property": ["Our DFT code, r²SCAN single point (10 atoms, 4×4×4 k-mesh): 7 s on 4 vCPUs (AMD EPYC).", "Our DFT code, HSE06 single point (10 atoms, 4×4×4 k-mesh): 28 s on 16 vCPUs (AMD EPYC).", "Our DFT code, r²SCAN single point with band energies (10 atoms, 5×5×5 k-mesh, bands at 4 k-points): 13 s on 4 vCPUs (AMD EPYC).", "Our DFT code, r²SCAN DFPT Γ-point phonons, permittivity and Born charges with their ground state (10 atoms, 4×4×4 k-mesh, further k-points of its own for the field's response): 39 s on 4 vCPUs (AMD EPYC).", "pydefect, finite-size charge corrections, 26 runs: 2 to 3 s each on 4 vCPUs (AMD EPYC), summing to 56 s.", "Its runs, timed or not, include those on the perfect crystal, and the semilocal search for the defect's structures."]}}